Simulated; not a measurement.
{"formula": "MgTe", "space_group": "P6_3mc", "property": "band gap", "method": {"name": "HSE06, without phonons or spin–orbit coupling, but for the values that name the coupling", "program": "dft", "known_error": "In our tests on 150 semiconductors to which it gave 1 to 4 eV, HSE06 missed the measured gap by 0.3 eV on average, and was up to about 1 eV too narrow in ionic ones."}, "notes": ["The change that spin–orbit coupling makes to the gap is from HSE06 made self-consistent with it.", "In our tests on 16 gaps under 4 eV, HSE06 with the coupling was 0.2 eV narrower than measured on average, and it can be 1 eV narrower in an ionic crystal."], "structure": {"cell": {"a": 4.559, "c": 7.426}, "sites": [["Mg", "2b", "1/3", "2/3", 0], ["Te", "2b", "1/3", "2/3", 0.3762]], "relaxed_in": "r²SCAN+rVV10", "starting_structure": "a measured one from the Crystallography Open Database"}, "values": {"band_gap_eV": 3.38, "gap_type": "direct", "valence_top_at": "Γ", "conduction_bottom_at": "Γ", "least_direct_gap_eV": 3.38, "band_gap_with_spin_orbit_eV": 3.09, "least_direct_gap_with_spin_orbit_eV": 3.09}, "measured": ["Measured: band gap 3.49 eV (β, wurtzite, direct)."], "ground_state": {"method": "r²SCAN+rVV10", "program": "dft", "energy_above_hull_meV_per_atom": 0, "band_gap_eV": 3.16, "band_gap_with_spin_orbit_eV": 2.9, "magnetic_order": "none"}, "run_times": {"this_property": ["HSE06 single point with band energies (4 atoms, 48 k-points, bands at 3 k-points): 8 s on 16 vCPUs (AMD EPYC).", "HSE06 single point (4 atoms, 48 k-points): 5 s on 16 vCPUs (AMD EPYC).", "HSE06+SOC single point (4 atoms, 48 k-points): 22 s on 16 vCPUs (AMD EPYC).", "Together these used 9.3 vCPU-minutes."]}}